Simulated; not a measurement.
{"formula": "Tl2NpO2Cl4", "space_group": "C2/m", "property": "magnetic ground state among collinear orders", "method": {"name": "r²SCAN+rVV10", "program": "dft", "known_error": "On compounds of Ce, Yb and the actinides in our tests, it told rightly whether a magnet has a net moment or is an antiferromagnet in 29 of 41, and gave moments to 30 of 43 that have no magnetic order."}, "notes": ["The moments are spins alone, and a site's is that within a sphere whose radius is about 0.4 of its atom's shortest bond.", "The values with spin–orbit coupling rest on a further run, with no atom moved and the spins started along c. All the others leave it out. A small change in an actinide's spin doesn't show that the coupling matters little.", "A partly filled 5f shell has several states in r²SCAN, and a calculation can end in one that is up to 0.1 eV per atom above the lowest, with another gap and another ranking of the magnetic orders.", "The moments on neptunium are the spins alone, without the orbital moment, which opposes the spin and is usually as large or larger. The real moments on neptunium, and their order, may be quite different, or they may vanish.", "r²SCAN puts the filled 5f levels of neptunium too high and the empty ones too low, so the real gap may be much wider than r²SCAN's, as it was by 1.5 to 2 eV in our tests of three dioxides.", "With spin–orbit coupling a gap in r²SCAN+rVV10 is usually too narrow, so it needn't be nearer the real one than the gap without."], "caution": "Some of these results are doubtful; see the notes after them.", "values": {"magnetic_order": "ferromagnetic", "kind_of_order_is_decided_in_this_method": false, "net_moment_μB_per_formula_unit": 1.0, "magnetisation_T": 0.053, "site_moments_μB": {"Np": 0.81, "O": -0.04}, "with_spin_orbit": {"sizes_of_spin_moments_μB": {"Np": 0.75}, "net_spin_moment_μB_per_formula_unit": 0.93}, "without_it_on_the_same_k_points": {"sizes_of_spin_moments_μB": {"Np": 0.81}, "net_spin_moment_μB_per_formula_unit": 1.0}, "list_of_orders": [{"order": "spins opposed in all of the Np–Np pairs at 5.44 Å and half at 6.67 Å", "energy_meV_per_magnetic_atom": -0.1}, {"order": "spins opposed in none of the Np–Np pairs at 5.44 Å and half at 6.67 Å", "energy_meV_per_magnetic_atom": -0.1}, {"order": "spins opposed in none of the Np–Np pairs at 5.44 Å and all at 6.67 Å", "energy_meV_per_magnetic_atom": -0.1}, {"order": "parallel spins", "energy_meV_per_magnetic_atom": 0}]}, "structure": {"cell": {"a": 11.114, "b": 7.369, "c": 5.441, "beta": 99.16}, "sites": [["Tl", "4i", 0.3361, 0, 0.6935], ["Np", "2a", 0, 0, 0], ["O", "4i", 0.1224, 0, 0.2485], ["Cl", "8j", 0.1101, 0.26, 0.7828]], "relaxed_in": "r²SCAN+rVV10", "starting_structure": "a calculated one from the Alexandria database"}, "ground_state": {"method": "r²SCAN+rVV10", "program": "dft", "energy_above_hull_meV_per_atom": 3}, "notes_on_the_results": {"notes": ["By their coarse meshes of k-points, the list's energies can be several meV off.", "The lowest orders that were compared lie within 1 meV per magnetic atom of each other, so in this method the crystal would order only below about 10 K, if at all, unless other pairs of spins couple more strongly.", "The magnetic order is undecided, since the lowest states are too close to rank with confidence. One of them has opposed spins and no net moment, and the values are for another.", "No state is clearly lower than this one, of those found from seven collinear starts. The list's distances and energies, per Np, are from rougher runs with fewer k-points, on the structure relaxed from parallel spins. With the full k-points, and relaxed only where that promised a gain, the best other state lies 0.1 meV per Np lower. That is so slight that parallel spins are shown by convention. The gap depends on the order: in r²SCAN+rVV10 and on the same k-points, another state, with opposed spins and no net moment, has a gap that is 0.09 eV wider. The list leaves out further states, from 0.0 up."]}}